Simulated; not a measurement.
{"material": "amorphous SiO₂/largely crystalline HfO₂ with an oxide layer of 75% V and 25% Nb", "family": "dipole layers between amorphous silica and largely crystalline hafnia", "design": {"dopant": "V", "codopant": "Nb", "share": 25}, "added_cations_1e14_per_cm2": {"Nb": 1.81, "V": 5.44}, "method": "Learned potentials made this structure. NEP89 quenched the two films, and PET-MAD relaxed them, and then, with every mass set to 25 u, melted the middle of the stack at 5000 K, held it at 3200 K for 4.5 ps, cooled it to 1400 K in 9 ps and then to 100 K, and relaxed it. r²SCAN at 500 eV (PAW, Γ point, dipole correction) then relaxed it for up to 12 steps, towards 0.12 eV/Å. Atoms tagged 0 stayed where the potentials put them, and those tagged 2 moved as one body. The undoped stacks' and crystalline oxides' values were calculated beforehand in the DFT code, with the same PAW files. A threshold shift is the vacuum step of a blank, which is the same stack with a layer of HfO₂, less this stack's.", "check_against_measurements": "This method missed its check: for six elements, differences between mean shifts were 0.32 V off, where 0.25 was allowed and predicting no change gives 0.44. That supports a large change's direction, and not its size. The other quantities are unchecked. No measured shift was compared for Nb. No measured shift was compared for V.", "limits": "There is no silicon channel, gate metal or fixed charge, and the layer was put at the interface by hand. The potentials have no explicit long-range electrostatics. PET-MAD's energies favour large dipoles more than r²SCAN's do, so it probably exaggerates differences between layers. The slab's free faces can set its gap. The melt's height is fixed by an assumed volume for each oxide, which the added thickness mostly repeats.", "note": "This is one small glass. Its step scatters from glass to glass by 0.6 to 1.2 V, depending on the layer, so only the mean of many is a prediction. A state's shares are as the DFT code divides it among the atoms, and another division would give other shares.", "zero_of_the_shifts": "The blank only adds HfO₂ to HfO₂, which should shift nothing, yet its vacuum step lies 0.26 ± 0.05 V from that of the stack with no layer, for an unknown cause. So the zero of these shifts is unsure by about that much, and those from the blank were mostly more negative than the measured ones.", "threshold_shift_of_all_cells_V": {"mean": -0.271, "standard_error": 0.072, "cells": 125, "mean_from_the_stack_with_no_layer": -0.012}, "r2SCAN": {"vacuum_step_hafnia_less_silica_eV": 0.216, "slab_gap_eV": 1.267, "highest_filled_state_shares": {"O": 0.95, "Si": 0.0, "Hf": 0.05, "V": 0.0, "Nb": 0.0}, "lowest_empty_state_shares": {"O": 0.27, "Si": 0.02, "Hf": 0.0, "V": 0.7, "Nb": 0.0}, "threshold_shift_V": -1.445, "largest_force_left_eV_per_angstrom": 0.108, "dopants": {"Nb": {"effective_coordination_number": 4.74, "oxygen_bond_angstrom": 1.924, "share_of_its_oxygens_on_Si": 0.5, "share_of_its_oxygens_on_Hf": 0.6}, "V": {"effective_coordination_number": 3.86, "oxygen_bond_angstrom": 1.718, "share_of_its_oxygens_on_Si": 0.23, "share_of_its_oxygens_on_Hf": 0.59}}, "Si_O_Si_bridges": 43, "oxygens_on_one_Si": 10, "O_O_bonds": 0}, "structure_from_the_learned_potentials": {"cell_angstrom": [10.5, 10.5, 30.0], "elements": "O Si O O Si Si O O O O O Si O Si O Si O O Si O O O O Si Si O Si O Si O Si O O O Si Si O O Si O O O Si O Si O Si Si Si O O O Si Si O O O Si O O O O O O O Si O O O O O O O O O Hf Hf O O O O O O O O Hf O O O O O O O Hf O O O O O O Hf Hf O O O O Hf O Hf Hf O O O Hf Hf O O O O Hf O O O Hf O Hf O O O Hf Hf Hf O Hf O Hf O Hf Hf Hf Hf O O Hf O O V O O O O O O O O V O O O O V O V V O V O O Nb Nb O O", "tags": "1000001100100110001011011011110010101011100100010011000011100010000010102122111222221221122212122111122111111221111212211121222222222211112211111111111111111111111111111111", "positions_angstrom": [[8.37, 9.467, 9.598], [5.124, 1.172, 6.192], [5.323, 3.706, 8.53], [8.865, 1.651, 5.895], [7.66, 2.62, 6.414], [10.136, 1.412, 6.865], [4.44, 1.963, 14.726], [4.224, 0.473, 10.135], [8.237, 4.099, 6.161], [4.528, 6.225, 8.536], [10.373, 8.383, 12.355], [8.641, 9.618, 8.022], [7.549, 8.554, 5.17], [4.706, 0.741, 13.724], [2.591, 2.164, 11.859], [0.167, 6.698, 8.556], [8.772, 8.165, 7.32], [3.753, 8.69, 8.997], [3.07, 10.115, 9.395], [9.89, 0.076, 7.743], [1.244, 2.586, 9.858], [5.232, 1.464, 12.386], [0.75, 8.021, 7.76], [9.564, 7.31, 11.476], [10.211, 8.979, 13.84], [2.434, 0.303, 8.056], [7.227, 8.749, 10.494], [8.012, 7.757, 11.48], [2.23, 3.429, 10.828], [3.33, 4.189, 9.933], [5.025, 7.752, 8.58], [9.002, 6.321, 5.351], [6.383, 1.814, 10.2], [10.246, 2.674, 7.894], [9.285, 1.822, 11.914], [6.013, 2.256, 8.727], [5.95, 10.297, 14.214], [3.163, 4.462, 7.132], [10.195, 2.842, 9.473], [1.355, 4.529, 11.642], [6.364, 9.858, 11.282], [3.552, 1.296, 5.812], [1.809, 5.321, 6.83], [10.499, 0.833, 12.295], [9.44, 5.14, 6.38], [1.423, 5.681, 8.383], [2.34, 0.419, 6.446], [10.236, 4.532, 11.639], [8.935, 7.883, 5.711], [7.305, 10.165, 7.297], [1.989, 10.078, 10.669], [9.634, 3.294, 12.484], [4.047, 4.688, 8.524], [1.264, 8.144, 6.211], [5.156, 1.198, 7.83], [0.493, 4.634, 6.11], [6.221, 7.857, 9.633], [5.542, 0.727, 11.015], [9.788, 4.301, 10.075], [9.471, 5.82, 7.857], [0.996, 1.225, 6.04], [10.416, 8.448, 5.307], [9.633, 5.886, 12.222], [2.024, 6.709, 5.964], [6.22, 2.295, 5.702], [6.49, 9.203, 6.249], [7.465, 2.416, 8.018], [5.609, 8.139, 7.104], [10.257, 7.187, 10.025], [2.268, 9.375, 5.923], [9.234, 1.811, 10.292], [5.518, 10.246, 5.514], [4.435, 5.0, 24.78], [5.542, 5.019, 21.043], [6.92, 10.249, 23.012], [8.395, 3.249, 24.399], [9.51, 6.794, 20.73], [5.516, 8.446, 21.212], [0.674, 10.098, 19.511], [1.67, 3.246, 23.013], [4.438, 8.498, 24.776], [6.917, 3.25, 23.017], [9.642, 3.258, 22.812], [4.438, 1.499, 24.777], [10.427, 4.27, 18.698], [5.805, 5.0, 23.307], [4.395, 10.251, 22.82], [2.974, 3.583, 16.416], [7.794, 0.223, 18.286], [1.67, 6.746, 23.016], [1.995, 1.494, 24.827], [9.69, 1.501, 24.765], [8.098, 1.836, 20.942], [0.556, 4.996, 23.298], [8.737, 8.194, 17.366], [7.249, 8.5, 24.828], [1.994, 4.994, 24.828], [0.584, 2.08, 21.047], [2.998, 4.982, 21.06], [5.398, 1.463, 21.229], [8.845, 1.584, 17.258], [0.56, 8.495, 23.296], [4.391, 6.751, 22.821], [2.882, 3.561, 18.949], [8.217, 8.116, 20.112], [10.11, 7.88, 15.001], [6.747, 1.507, 19.62], [10.058, 1.916, 18.827], [7.041, 8.68, 18.694], [0.56, 1.495, 23.296], [7.25, 1.498, 24.827], [3.019, 1.34, 20.436], [8.274, 5.026, 20.404], [1.635, 8.341, 19.506], [3.986, 3.193, 20.831], [1.995, 8.497, 24.827], [3.034, 8.473, 20.96], [6.919, 6.749, 23.017], [1.672, 10.247, 23.01], [1.651, 5.167, 19.566], [5.285, 4.352, 17.313], [5.913, 6.821, 19.095], [9.688, 5.002, 24.773], [9.436, 3.199, 20.51], [9.69, 8.498, 24.768], [8.396, 6.747, 24.4], [4.39, 3.254, 22.822], [9.643, 6.75, 22.811], [7.248, 4.999, 24.83], [3.14, 3.245, 24.406], [8.396, 10.248, 24.397], [5.807, 1.498, 23.305], [9.646, 10.25, 22.811], [3.142, 10.245, 24.403], [0.462, 8.147, 21.176], [6.666, 4.88, 19.18], [1.896, 1.317, 17.58], [4.395, 6.782, 20.673], [3.142, 6.745, 24.406], [5.808, 8.5, 23.305], [4.265, 10.09, 20.764], [8.041, 5.491, 17.683], [0.309, 5.012, 21.119], [1.441, 0.231, 15.983], [2.914, 6.683, 19.139], [5.368, 3.146, 19.38], [2.968, 2.97, 14.792], [3.34, 9.626, 18.717], [5.73, 10.18, 19.375], [9.354, 3.419, 16.314], [5.625, 9.084, 17.079], [10.046, 0.378, 16.288], [0.292, 6.823, 19.061], [1.069, 9.822, 14.039], [7.741, 3.003, 18.565], [10.211, 7.71, 16.744], [7.707, 1.41, 15.399], [4.815, 1.517, 17.48], [7.916, 1.347, 12.634], [8.751, 9.713, 13.989], [7.57, 0.443, 14.1], [0.029, 5.965, 16.565], [4.199, 3.185, 17.676], [9.508, 4.756, 17.307], [3.441, 10.36, 13.241], [4.406, 10.166, 17.437], [3.435, 10.062, 16.071], [1.73, 1.731, 14.524], [1.861, 0.487, 12.347], [1.294, 1.254, 19.402], [1.046, 8.698, 17.159], [2.968, 4.171, 13.766]]}, "structure_after_r2SCAN": {"cell_angstrom": [10.5, 10.5, 30.0], "elements": "O Si O O Si Si O O O O O Si O Si O Si O O Si O O O O Si Si O Si O Si O Si O O O Si Si O O Si O O O Si O Si O Si Si Si O O O Si Si O O O Si O O O O O O O Si O O O O O O O O O Hf Hf O O O O O O O O Hf O O O O O O O Hf O O O O O O Hf Hf O O O O Hf O Hf Hf O O O Hf Hf O O O O Hf O O O Hf O Hf O O O Hf Hf Hf O Hf O Hf O Hf Hf Hf Hf O O Hf O O V O O O O O O O O V O O O O V O V V O V O O Nb Nb O O", "tags": "1000001100100110001011011011110010101011100100010011000011100010000010102122111222221221122212122111122111111221111212211121222222222211112211111111111111111111111111111111", "positions_angstrom": [[8.386, 9.455, 9.591], [5.124, 1.172, 6.192], [5.323, 3.706, 8.53], [8.865, 1.651, 5.895], [7.66, 2.62, 6.414], [10.136, 1.412, 6.865], [4.776, 1.838, 14.821], [4.28, 0.485, 10.133], [8.237, 4.099, 6.161], [4.528, 6.225, 8.536], [10.497, 8.242, 12.447], [8.641, 9.618, 8.022], [7.549, 8.554, 5.17], [4.987, 0.653, 13.767], [2.716, 2.136, 11.862], [0.167, 6.698, 8.556], [8.772, 8.165, 7.32], [3.753, 8.69, 8.997], [3.1, 10.129, 9.416], [9.89, 0.076, 7.743], [1.326, 2.55, 9.843], [5.421, 1.436, 12.425], [0.75, 8.021, 7.76], [9.622, 7.271, 11.515], [10.496, 8.822, 13.954], [2.434, 0.303, 8.056], [7.259, 8.719, 10.493], [8.086, 7.773, 11.491], [2.289, 3.383, 10.852], [3.342, 4.2, 9.939], [5.025, 7.752, 8.58], [9.002, 6.321, 5.351], [6.421, 1.81, 10.187], [10.246, 2.674, 7.894], [9.44, 1.734, 11.986], [6.013, 2.256, 8.727], [6.227, 10.192, 14.23], [3.163, 4.462, 7.132], [10.264, 2.77, 9.494], [1.393, 4.452, 11.688], [6.394, 9.83, 11.26], [3.552, 1.296, 5.812], [1.809, 5.321, 6.83], [10.713, 0.842, 12.4], [9.44, 5.14, 6.38], [1.423, 5.681, 8.383], [2.34, 0.419, 6.446], [10.271, 4.463, 11.663], [8.935, 7.883, 5.711], [7.305, 10.165, 7.297], [2.087, 10.057, 10.73], [9.669, 3.237, 12.52], [4.047, 4.688, 8.524], [1.264, 8.144, 6.211], [5.156, 1.198, 7.83], [0.493, 4.634, 6.11], [6.243, 7.837, 9.621], [5.604, 0.716, 11.022], [9.843, 4.224, 10.093], [9.471, 5.82, 7.857], [0.996, 1.225, 6.04], [10.416, 8.448, 5.307], [9.634, 5.818, 12.199], [2.024, 6.709, 5.964], [6.22, 2.295, 5.702], [6.49, 9.203, 6.249], [7.465, 2.416, 8.018], [5.609, 8.139, 7.104], [10.286, 7.171, 10.039], [2.268, 9.375, 5.923], [9.36, 1.714, 10.356], [5.518, 10.246, 5.514], [5.006, 4.84, 24.958], [6.103, 4.844, 21.206], [7.49, 10.089, 23.191], [8.965, 3.09, 24.578], [10.064, 6.636, 20.908], [6.084, 8.284, 21.359], [1.27, 9.977, 19.688], [2.24, 3.086, 23.192], [5.008, 8.338, 24.955], [7.487, 3.091, 23.195], [10.212, 3.098, 22.99], [5.008, 1.339, 24.956], [10.981, 4.116, 18.855], [6.375, 4.84, 23.485], [4.965, 10.092, 22.998], [3.459, 3.452, 16.577], [8.326, 0.064, 18.477], [2.24, 6.586, 23.194], [2.566, 1.334, 25.006], [10.26, 1.342, 24.944], [8.664, 1.69, 21.11], [1.127, 4.837, 23.477], [9.238, 8.024, 17.555], [7.82, 8.341, 25.006], [2.565, 4.834, 25.007], [1.178, 1.981, 21.162], [3.562, 4.816, 21.217], [5.95, 1.321, 21.411], [9.336, 1.424, 17.425], [1.13, 8.336, 23.475], [4.962, 6.592, 23.0], [3.376, 3.357, 19.113], [8.765, 7.946, 20.27], [10.537, 7.735, 15.127], [7.294, 1.35, 19.81], [10.576, 1.747, 18.969], [7.525, 8.523, 18.924], [1.13, 1.336, 23.474], [7.821, 1.339, 25.005], [3.575, 1.165, 20.577], [8.828, 4.866, 20.555], [2.169, 8.184, 19.683], [4.536, 3.022, 21.02], [2.566, 8.338, 25.006], [3.592, 8.323, 21.119], [7.489, 6.589, 23.196], [2.243, 10.087, 23.189], [2.203, 5.008, 19.747], [5.792, 4.196, 17.487], [6.442, 6.647, 19.251], [10.259, 4.842, 24.951], [9.995, 3.05, 20.693], [10.26, 8.338, 24.946], [8.966, 6.588, 24.579], [4.96, 3.095, 23.0], [10.213, 6.591, 22.99], [7.818, 4.839, 25.008], [3.711, 3.086, 24.584], [8.966, 10.088, 24.576], [6.377, 1.339, 23.484], [10.216, 10.09, 22.99], [3.712, 10.086, 24.582], [1.019, 7.989, 21.337], [7.205, 4.71, 19.356], [2.349, 1.129, 17.646], [4.946, 6.625, 20.851], [3.712, 6.586, 24.584], [6.378, 8.34, 23.484], [4.8, 9.941, 20.958], [8.584, 5.306, 17.847], [0.866, 4.866, 21.29], [1.874, 0.01, 16.108], [3.455, 6.526, 19.322], [5.877, 2.966, 19.528], [3.308, 2.839, 14.96], [3.864, 9.466, 18.831], [6.246, 10.043, 19.556], [9.906, 3.243, 16.476], [6.157, 8.98, 17.234], [10.483, 0.22, 16.385], [0.828, 6.675, 19.211], [1.343, 9.708, 14.045], [8.236, 2.838, 18.709], [10.687, 7.565, 16.885], [8.051, 1.231, 15.566], [5.259, 1.363, 17.589], [8.143, 1.154, 12.757], [9.041, 9.549, 14.183], [7.865, 0.286, 14.258], [0.533, 5.828, 16.702], [4.696, 3.033, 17.828], [10.052, 4.589, 17.466], [3.699, 10.314, 13.257], [4.88, 10.014, 17.533], [3.908, 9.885, 16.156], [2.11, 1.572, 14.632], [2.063, 0.442, 12.453], [1.852, 1.141, 19.521], [1.53, 8.569, 17.266], [3.26, 4.005, 13.894]]}, "run_times": ["melt and quench of 2 cells with the learned potential PET-MAD, 64 runs (172 atoms): 3,737 to 7,446 s each on 4 vCPUs (AMD EPYC, Intel Xeon).", "r²SCAN relaxation, 128 runs (172 atoms): 113 to 1,363 s each on 16 vCPUs (AMD EPYC, Intel Xeon).", "HSE06 single point, 4 runs (172 atoms): 660 to 1,230 s each on 16 vCPUs (AMD EPYC, Intel Xeon)."]}